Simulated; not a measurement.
{"series": "exchange with a surface group, as the crystal changes (reaction: In(CH₃)₃(g) + H* → In(CH₃)₂* + CH₄(g); face: (000-1); cover of the other sites: H; at a surface N atom, with one top atom in four uncovered)", "what_changes": "the crystal", "about": "These values are gathered from the members' own records, and the series may have further members that aren't given here. A pair of members is compared in the methods that have both. The methods disagree on it if two put it in opposite orders, each by more than any stated margin, and it's otherwise too close to tell if one is within that margin. Signs are counted likewise. A percentage is null where the mean size is within the margin. Agreement between methods doesn't show that they're right.", "quantities": [{"quantity": "the barrier from the lowest earlier minimum on the surface to the saddle, in eV", "methods_and_checks": ["Plane-wave PAW DFT on slabs in the DFT code, with no zero-point terms. A learned potential proposed the structures, r²SCAN+rVV10 converged them, and any other method is a single point on those. This sort of step hasn't been checked against measurements. Where 17 of our saddles' energies from the gas were set against experiments, mostly for small molecules on silicon and metals, r²SCAN+rVV10 was off by 0.38 eV on average (70% of their mean size), and too low in 16. On the same structures the error was 0.30 eV (55%) in rev-vdW-DF2, 0.28 eV (51%) in RPBE. RPBE has no dispersion term, so can put a state that dispersion binds, as it does a large adsorbed molecule, far too high. The methods' agreement is therefore also counted without it."], "members": [{"member": "AlN", "r²SCAN+rVV10": 1.33, "HSE06-D3(BJ)": 1.42, "rev-vdW-DF2": 1.24, "RPBE": 1.25, "ωB97M-V": 1.55}, {"member": "GaN", "r²SCAN+rVV10": 1.34, "HSE06-D3(BJ)": 1.45, "rev-vdW-DF2": 1.25, "RPBE": 1.26, "ωB97M-V": 1.59}, {"member": "InN", "note": "Its own record lists a doubt.", "r²SCAN+rVV10": 1.43, "HSE06-D3(BJ)": 1.57, "rev-vdW-DF2": 1.29, "RPBE": 1.28, "ωB97M-V": 1.75}], "agreement": {"margin": 0.03, "all methods but RPBE": {"on_each_member's_sign": {"agree": 3, "disagree": 0}, "on_each_pair's_order": {"agree": 2, "disagree": 0, "too_close_to_tell": 1}}, "all methods": {"on_each_member's_sign": {"agree": 3, "disagree": 0}, "on_each_pair's_order": {"agree": 0, "disagree": 0, "too_close_to_tell": 3}}, "HSE06-D3(BJ) against r²SCAN+rVV10": {"on_each_member's_sign": {"agree": 3, "disagree": 0}, "on_each_pair's_order": {"agree": 2, "disagree": 0, "too_close_to_tell": 1}, "mean_difference": 0.113, "mean_absolute_difference_as_percent_of_the_mean_size": 8.3, "mean_absolute_difference_in_changes_between_members_as_percent_of_their_mean_size": 50.0}, "rev-vdW-DF2 against r²SCAN+rVV10": {"on_each_member's_sign": {"agree": 3, "disagree": 0}, "on_each_pair's_order": {"agree": 2, "disagree": 0, "too_close_to_tell": 1}, "mean_difference": -0.107, "mean_absolute_difference_as_percent_of_the_mean_size": 7.8, "mean_absolute_difference_in_changes_between_members_as_percent_of_their_mean_size": 50.0}, "ωB97M-V against r²SCAN+rVV10": {"on_each_member's_sign": {"agree": 3, "disagree": 0}, "on_each_pair's_order": {"agree": 2, "disagree": 0, "too_close_to_tell": 1}, "mean_difference": 0.263, "mean_absolute_difference_as_percent_of_the_mean_size": 19.3, "mean_absolute_difference_in_changes_between_members_as_percent_of_their_mean_size": 100.0}, "RPBE against r²SCAN+rVV10": {"on_each_member's_sign": {"agree": 3, "disagree": 0}, "on_each_pair's_order": {"agree": 0, "disagree": 0, "too_close_to_tell": 3}, "mean_difference": -0.103, "mean_absolute_difference_as_percent_of_the_mean_size": 7.6, "mean_absolute_difference_in_changes_between_members_as_percent_of_their_mean_size": 70.0}}}, {"quantity": "the largest rise on the whole way from the reactants to the products, any desorption included, in eV", "methods_and_checks": ["Plane-wave PAW DFT on slabs in the DFT code, with no zero-point terms. A learned potential proposed the structures, r²SCAN+rVV10 converged them, and any other method is a single point on those. This sort of step hasn't been checked against measurements. Where 17 of our saddles' energies from the gas were set against experiments, mostly for small molecules on silicon and metals, r²SCAN+rVV10 was off by 0.38 eV on average (70% of their mean size), and too low in 16. On the same structures the error was 0.30 eV (55%) in rev-vdW-DF2, 0.28 eV (51%) in RPBE. RPBE has no dispersion term, so can put a state that dispersion binds, as it does a large adsorbed molecule, far too high. The methods' agreement is therefore also counted without it."], "members": [{"member": "AlN", "r²SCAN+rVV10": 1.33, "HSE06-D3(BJ)": 1.42, "rev-vdW-DF2": 1.24, "RPBE": 1.25, "ωB97M-V": 1.55}, {"member": "GaN", "r²SCAN+rVV10": 1.34, "HSE06-D3(BJ)": 1.45, "rev-vdW-DF2": 1.25, "RPBE": 1.26, "ωB97M-V": 1.59}, {"member": "InN", "note": "Its own record lists a doubt.", "r²SCAN+rVV10": 1.43, "HSE06-D3(BJ)": 1.57, "rev-vdW-DF2": 1.29, "RPBE": 1.28, "ωB97M-V": 1.75}], "agreement": {"margin": 0.03, "all methods but RPBE": {"on_each_member's_sign": {"agree": 3, "disagree": 0}, "on_each_pair's_order": {"agree": 2, "disagree": 0, "too_close_to_tell": 1}}, "all methods": {"on_each_member's_sign": {"agree": 3, "disagree": 0}, "on_each_pair's_order": {"agree": 0, "disagree": 0, "too_close_to_tell": 3}}, "HSE06-D3(BJ) against r²SCAN+rVV10": {"on_each_member's_sign": {"agree": 3, "disagree": 0}, "on_each_pair's_order": {"agree": 2, "disagree": 0, "too_close_to_tell": 1}, "mean_difference": 0.113, "mean_absolute_difference_as_percent_of_the_mean_size": 8.3, "mean_absolute_difference_in_changes_between_members_as_percent_of_their_mean_size": 50.0}, "rev-vdW-DF2 against r²SCAN+rVV10": {"on_each_member's_sign": {"agree": 3, "disagree": 0}, "on_each_pair's_order": {"agree": 2, "disagree": 0, "too_close_to_tell": 1}, "mean_difference": -0.107, "mean_absolute_difference_as_percent_of_the_mean_size": 7.8, "mean_absolute_difference_in_changes_between_members_as_percent_of_their_mean_size": 50.0}, "ωB97M-V against r²SCAN+rVV10": {"on_each_member's_sign": {"agree": 3, "disagree": 0}, "on_each_pair's_order": {"agree": 2, "disagree": 0, "too_close_to_tell": 1}, "mean_difference": 0.263, "mean_absolute_difference_as_percent_of_the_mean_size": 19.3, "mean_absolute_difference_in_changes_between_members_as_percent_of_their_mean_size": 100.0}, "RPBE against r²SCAN+rVV10": {"on_each_member's_sign": {"agree": 3, "disagree": 0}, "on_each_pair's_order": {"agree": 0, "disagree": 0, "too_close_to_tell": 3}, "mean_difference": -0.103, "mean_absolute_difference_as_percent_of_the_mean_size": 7.6, "mean_absolute_difference_in_changes_between_members_as_percent_of_their_mean_size": 70.0}}}, {"quantity": "the saddle's energy from the gas, in eV", "methods_and_checks": ["Plane-wave PAW DFT on slabs in the DFT code, with no zero-point terms. A learned potential proposed the structures, r²SCAN+rVV10 converged them, and any other method is a single point on those. This sort of step hasn't been checked against measurements. Where 17 of our saddles' energies from the gas were set against experiments, mostly for small molecules on silicon and metals, r²SCAN+rVV10 was off by 0.38 eV on average (70% of their mean size), and too low in 16. On the same structures the error was 0.30 eV (55%) in rev-vdW-DF2, 0.28 eV (51%) in RPBE. RPBE has no dispersion term, so can put a state that dispersion binds, as it does a large adsorbed molecule, far too high. The methods' agreement is therefore also counted without it."], "members": [{"member": "AlN", "r²SCAN+rVV10": -0.43, "HSE06-D3(BJ)": -0.55, "rev-vdW-DF2": -0.28, "RPBE": 0.81, "ωB97M-V": -0.28}, {"member": "GaN", "r²SCAN+rVV10": -0.46, "HSE06-D3(BJ)": -0.53, "rev-vdW-DF2": -0.28, "RPBE": 0.8, "ωB97M-V": -0.28}, {"member": "InN", "note": "Its own record lists a doubt.", "r²SCAN+rVV10": -0.41, "HSE06-D3(BJ)": -0.45, "rev-vdW-DF2": -0.22, "RPBE": 0.78, "ωB97M-V": -0.19}], "agreement": {"margin": 0.03, "all methods but RPBE": {"on_each_member's_sign": {"agree": 3, "disagree": 0}, "on_each_pair's_order": {"agree": 1, "disagree": 0, "too_close_to_tell": 2}}, "all methods": {"on_each_member's_sign": {"agree": 0, "disagree": 3}, "on_each_pair's_order": {"agree": 0, "disagree": 0, "too_close_to_tell": 3}}, "HSE06-D3(BJ) against r²SCAN+rVV10": {"on_each_member's_sign": {"agree": 3, "disagree": 0}, "on_each_pair's_order": {"agree": 1, "disagree": 0, "too_close_to_tell": 2}, "mean_difference": -0.0767, "mean_absolute_difference_as_percent_of_the_mean_size": 17.7, "mean_absolute_difference_in_changes_between_members_as_percent_of_their_mean_size": 160.0}, "rev-vdW-DF2 against r²SCAN+rVV10": {"on_each_member's_sign": {"agree": 3, "disagree": 0}, "on_each_pair's_order": {"agree": 1, "disagree": 0, "too_close_to_tell": 2}, "mean_difference": 0.173, "mean_absolute_difference_as_percent_of_the_mean_size": 40.0, "mean_absolute_difference_in_changes_between_members_as_percent_of_their_mean_size": 80.0}, "ωB97M-V against r²SCAN+rVV10": {"on_each_member's_sign": {"agree": 3, "disagree": 0}, "on_each_pair's_order": {"agree": 1, "disagree": 0, "too_close_to_tell": 2}, "mean_difference": 0.183, "mean_absolute_difference_as_percent_of_the_mean_size": 42.3, "mean_absolute_difference_in_changes_between_members_as_percent_of_their_mean_size": 140.0}, "RPBE against r²SCAN+rVV10": {"on_each_member's_sign": {"agree": 0, "disagree": 3}, "on_each_pair's_order": {"agree": 0, "disagree": 0, "too_close_to_tell": 3}, "mean_difference": 1.23, "mean_absolute_difference_as_percent_of_the_mean_size": 283.8, "mean_absolute_difference_in_changes_between_members_as_percent_of_their_mean_size": 140.0}}}, {"quantity": "the adsorption energy, in eV", "methods_and_checks": ["Plane-wave PAW DFT on slabs in the DFT code, with no zero-point terms. A learned potential proposed the structures, r²SCAN+rVV10 converged them, and any other method is a single point on those. This sort of step hasn't been checked against measurements. Where 17 of our saddles' energies from the gas were set against experiments, mostly for small molecules on silicon and metals, r²SCAN+rVV10 was off by 0.38 eV on average (70% of their mean size), and too low in 16. On the same structures the error was 0.30 eV (55%) in rev-vdW-DF2, 0.28 eV (51%) in RPBE. RPBE has no dispersion term, so can put a state that dispersion binds, as it does a large adsorbed molecule, far too high. The methods' agreement is therefore also counted without it."], "members": [{"member": "AlN", "r²SCAN+rVV10": -1.76, "HSE06-D3(BJ)": -1.97, "rev-vdW-DF2": -1.52, "RPBE": -0.44, "ωB97M-V": -1.83}, {"member": "GaN", "r²SCAN+rVV10": -1.79, "HSE06-D3(BJ)": -1.98, "rev-vdW-DF2": -1.53, "RPBE": -0.46, "ωB97M-V": -1.87}, {"member": "InN", "note": "Its own record lists a doubt.", "r²SCAN+rVV10": -1.84, "HSE06-D3(BJ)": -2.01, "rev-vdW-DF2": -1.52, "RPBE": -0.5, "ωB97M-V": -1.94}], "agreement": {"margin": 0.03, "all methods but RPBE": {"on_each_member's_sign": {"agree": 3, "disagree": 0}, "on_each_pair's_order": {"agree": 0, "disagree": 0, "too_close_to_tell": 3}}, "all methods": {"on_each_member's_sign": {"agree": 3, "disagree": 0}, "on_each_pair's_order": {"agree": 0, "disagree": 0, "too_close_to_tell": 3}}, "HSE06-D3(BJ) against r²SCAN+rVV10": {"on_each_member's_sign": {"agree": 3, "disagree": 0}, "on_each_pair's_order": {"agree": 1, "disagree": 0, "too_close_to_tell": 2}, "mean_difference": -0.19, "mean_absolute_difference_as_percent_of_the_mean_size": 10.6, "mean_absolute_difference_in_changes_between_members_as_percent_of_their_mean_size": 50.0}, "rev-vdW-DF2 against r²SCAN+rVV10": {"on_each_member's_sign": {"agree": 3, "disagree": 0}, "on_each_pair's_order": {"agree": 0, "disagree": 0, "too_close_to_tell": 3}, "mean_difference": 0.273, "mean_absolute_difference_as_percent_of_the_mean_size": 15.2, "mean_absolute_difference_in_changes_between_members_as_percent_of_their_mean_size": 100.0}, "ωB97M-V against r²SCAN+rVV10": {"on_each_member's_sign": {"agree": 3, "disagree": 0}, "on_each_pair's_order": {"agree": 2, "disagree": 0, "too_close_to_tell": 1}, "mean_difference": -0.0833, "mean_absolute_difference_as_percent_of_the_mean_size": 4.6, "mean_absolute_difference_in_changes_between_members_as_percent_of_their_mean_size": 37.5}, "RPBE against r²SCAN+rVV10": {"on_each_member's_sign": {"agree": 3, "disagree": 0}, "on_each_pair's_order": {"agree": 2, "disagree": 0, "too_close_to_tell": 1}, "mean_difference": 1.33, "mean_absolute_difference_as_percent_of_the_mean_size": 74.0, "mean_absolute_difference_in_changes_between_members_as_percent_of_their_mean_size": 25.0}}}, {"quantity": "the reaction energy, in eV", "methods_and_checks": ["Plane-wave PAW DFT on slabs in the DFT code, with no zero-point terms. A learned potential proposed the structures, r²SCAN+rVV10 converged them, and any other method is a single point on those. This sort of step hasn't been checked against measurements. Where 17 of our saddles' energies from the gas were set against experiments, mostly for small molecules on silicon and metals, r²SCAN+rVV10 was off by 0.38 eV on average (70% of their mean size), and too low in 16. On the same structures the error was 0.30 eV (55%) in rev-vdW-DF2, 0.28 eV (51%) in RPBE. RPBE has no dispersion term, so can put a state that dispersion binds, as it does a large adsorbed molecule, far too high. The methods' agreement is therefore also counted without it."], "members": [{"member": "AlN", "r²SCAN+rVV10": -1.33, "HSE06-D3(BJ)": -1.46, "rev-vdW-DF2": -1.19, "RPBE": -0.53, "ωB97M-V": -1.32}, {"member": "GaN", "r²SCAN+rVV10": -1.32, "HSE06-D3(BJ)": -1.39, "rev-vdW-DF2": -1.16, "RPBE": -0.49, "ωB97M-V": -1.28}, {"member": "InN", "note": "Its own record lists a doubt.", "r²SCAN+rVV10": -1.24, "HSE06-D3(BJ)": -1.22, "rev-vdW-DF2": -1.07, "RPBE": -0.43, "ωB97M-V": -1.12}], "agreement": {"margin": 0.03, "all methods but RPBE": {"on_each_member's_sign": {"agree": 3, "disagree": 0}, "on_each_pair's_order": {"agree": 2, "disagree": 0, "too_close_to_tell": 1}}, "all methods": {"on_each_member's_sign": {"agree": 3, "disagree": 0}, "on_each_pair's_order": {"agree": 2, "disagree": 0, "too_close_to_tell": 1}}, "HSE06-D3(BJ) against r²SCAN+rVV10": {"on_each_member's_sign": {"agree": 3, "disagree": 0}, "on_each_pair's_order": {"agree": 2, "disagree": 0, "too_close_to_tell": 1}, "mean_difference": -0.06, "mean_absolute_difference_as_percent_of_the_mean_size": 5.7, "mean_absolute_difference_in_changes_between_members_as_percent_of_their_mean_size": 166.7}, "rev-vdW-DF2 against r²SCAN+rVV10": {"on_each_member's_sign": {"agree": 3, "disagree": 0}, "on_each_pair's_order": {"agree": 2, "disagree": 0, "too_close_to_tell": 1}, "mean_difference": 0.157, "mean_absolute_difference_as_percent_of_the_mean_size": 12.1, "mean_absolute_difference_in_changes_between_members_as_percent_of_their_mean_size": 33.3}, "ωB97M-V against r²SCAN+rVV10": {"on_each_member's_sign": {"agree": 3, "disagree": 0}, "on_each_pair's_order": {"agree": 2, "disagree": 0, "too_close_to_tell": 1}, "mean_difference": 0.0567, "mean_absolute_difference_as_percent_of_the_mean_size": 4.4, "mean_absolute_difference_in_changes_between_members_as_percent_of_their_mean_size": 122.2}, "RPBE against r²SCAN+rVV10": {"on_each_member's_sign": {"agree": 3, "disagree": 0}, "on_each_pair's_order": {"agree": 2, "disagree": 0, "too_close_to_tell": 1}, "mean_difference": 0.813, "mean_absolute_difference_as_percent_of_the_mean_size": 62.7, "mean_absolute_difference_in_changes_between_members_as_percent_of_their_mean_size": 33.3}}}]}